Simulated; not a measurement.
{"formula": "KInAs", "space_group": "C2/m", "property": "effective masses", "method": {"name": "r²SCAN+rVV10 without spin–orbit coupling or phonons, as the bare bands' conductivity masses, averaged over each edge's carriers at 300 K", "program": "The DFT code and BoltzTraP2 26.3.1", "known_error": "In our tests against HSE06 with spin–orbit coupling, r²SCAN's mean masses were 8% off for the electrons of 12 semiconductors and 13% off for the holes of nine, which were mostly too light."}, "notes": ["A carrier's mass is the harmonic mean over directions.", "The distance to the next band is the least at one k-point, among the states within 0.1 eV of the edge.", "Coordinates of k are in the reciprocal axes of the conventional cell."], "caution": "The crystal's structure or ground state is in some doubt; see the notes after the results.", "structure": {"cell": {"a": 11.109, "b": 4.319, "c": 7.769, "beta": 100.84}, "sites": [["K", "4i", 0.1195, 0, 0.3295], ["In", "4i", 0.3794, 0, 0.0493], ["As", "4i", 0.181, 0, 0.7727]], "relaxed_in": "r²SCAN+rVV10", "starting_structure": "a calculated one from the Alexandria database"}, "values": {"electron_mass_mₑ": 0.27, "electron_masses_by_direction_mₑ": {"along b": 0.17, "at 11° from [10−1]": 0.28, "at 21° from the normal to the ab plane": 0.68}, "electron_density_of_states_mass_mₑ": 0.58, "effective_density_of_conduction_states_at_300_K_per_cm3": 1.1e+19, "conduction_bottom_at": "near k = (0.6, 0, −0.17)", "distance_to_the_next_conduction_band_eV": 0.69, "hole_mass_mₑ": 0.79, "hole_masses_by_direction_mₑ": {"at 4° from [10−1]": 0.37, "at 24° from [101]": 1.6, "along b": 2.0}, "hole_density_of_states_mass_mₑ": 1.4, "effective_density_of_valence_states_at_300_K_per_cm3": 4.1e+19, "valence_top_at": "zone-boundary point k = (1, 0, 0)", "distance_to_the_next_valence_band_eV": 0.55}, "ground_state": {"method": "r²SCAN+rVV10", "program": "dft", "energy_above_hull_meV_per_atom": 0, "magnetic_order": "none"}, "notes_on_the_results": {"notes": ["The remaining notes are on the crystal's structure and ground state.", "At its size, the gap in r²SCAN+rVV10 is typically 20 to 40% too narrow, by our tests, and can be under half the real one."]}, "run_times": {"this_property": ["r²SCAN+rVV10 single point with band energies, 2 runs (6 atoms, 128 k-points): 8 s (bands at 2 k-points) and 22 s (bands at 86 k-points) on 4 vCPUs (Intel Xeon).", "r²SCAN+rVV10 single point with band energies, 4 runs (6 atoms, 128 k-points): from 6 s (bands at 248 k-points) to 11 s (bands at 320 k-points) on 16 vCPUs (AMD EPYC), summing to 36 s.", "BoltzTraP2, band interpolation and Boltzmann transport (6 atoms, 2 bands, 582 irreducible k-points): 5 s on 4 vCPUs (Intel Xeon).", "Together these used 12 vCPU-minutes."]}}